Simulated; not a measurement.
{"formula": "Y8NSe4S3", "space_group": "R-3m", "property": "orbital make-up of the electronic states", "method": {"name": "r²SCAN, with Löwdin's projections of the states", "program": "our DFT code", "known_error": "In our tests on 61 crystals, our DFT code and VASP agreed within 0.05 eV on a centre and 1 point on a share nine times in ten, but another choice of orbitals often changes a share by 10 to 60% of itself, and typically moves a centre by 0.1 eV, or by 0.3 for an early metal's d and 0.7 for a metal's p."}, "notes": ["Our DFT code projects the states on free atoms' orbitals, made orthogonal by Löwdin's method, and our own script averages over energy, so counts and shares are approximate.", "A shell's centre is the mean energy of the middle 80% of its filled states, over all its element's atoms, and its marks are the means around their 10% and 90% points. Its count includes its share of the bonds, so a formally empty shell has one too.", "What a shell has below the lowest energy that is counted, as in the 2s bands of N, O and F, is left out, so its count can be short.", "Energies are from the Fermi level, and states are counted down to −12 eV. A shell may have gaps between its marks, so its centre is a mean and needn't be a level. Weight in a distant band can pull a mark far out, and the centre too.", "Densities of states are of both spins, and are converged to about 5%, except beside narrow peaks and in dips. Those at the Fermi level are averaged over about 0.1 eV, so beside a steep edge they take in its tail.", "The rest of the states lies in shells that aren't named, such as most elements' outer s, or in no orbital, as between the atoms. Most metals' empty p shells aren't projected on, so their neighbours' counts and shares take in part of that weight.", "The d shell of Y is wide enough to take in part of the neighbours' states, so its weight in the filled states and at the Fermi level can be too high.", "These states are calculated without spin–orbit coupling, which would split Se 4p."], "values": {"filled_shells": {"Y 4d": {"electrons_per_atom": 1.9, "centre_eV": -3.41, "lower_mark_eV": -6.2, "upper_mark_eV": -0.3}, "N 2p": {"electrons_per_atom": 4.1, "centre_eV": -4.14, "lower_mark_eV": -4.6, "upper_mark_eV": -3.6}, "Se 4p": {"electrons_per_atom": 4.7, "centre_eV": -4.74, "lower_mark_eV": -6.2, "upper_mark_eV": -3.4}, "S 3p": {"electrons_per_atom": 4.6, "centre_eV": -5.7, "lower_mark_eV": -6.6, "upper_mark_eV": -4.6}}, "states_at_the_fermi_level_per_eV_per_atom": 0.37, "mean_states_per_eV_per_atom_in_ranges_from_the_fermi_level": {"−1.5 to 0 eV": 0.27, "−0.3 to 0 eV": 0.33, "0 to 0.3 eV": 0.28, "0 to 1.5 eV": 0.53}, "shares_at_the_fermi_level_percent": {"Y 4d": 84, "Se 4p": 6, "S 3p": 3, "N 2p": 1, "the rest": 7}, "states_at_the_fermi_level_per_eV_per_atom_of_its_element": {"Y 4d": 0.62, "N 2p": 0.059, "Se 4p": 0.084, "S 3p": 0.051}}, "structure": {"cell": {"a": 7.829, "c": 19.667}, "sites": [["Y", "6c", 0, 0, 0.2581], ["Y", "18h", 0.1534, 0.8466, 0.0705], ["N", "3a", 0, 0, 0], ["Se", "3b", 0, 0, 0.5], ["Se", "9d", 0.5, 0, 0.5], ["S", "9e", 0.5, 0, 0]], "relaxed_in": "r²SCAN", "starting_structure": "a calculated one from the Alexandria database"}, "ground_state": {"method": "r²SCAN", "program": "our DFT code", "energy_above_hull_meV_per_atom": 28, "magnetic_order": "none"}, "notes_on_the_results": {"notes": ["Within 1.5 eV of the Fermi level the density of states, per eV and atom and averaged over about 0.1 eV, is highest (0.74) at +1.35 eV. Within 1.5 eV of the Fermi level it is lowest (0.14) at the lower end of that range."]}, "run_times": {"this_property": ["Our DFT code, r²SCAN single point with density of states (16 atoms, 6×6×6 k-mesh, 10×10×10 k-mesh for the density of states): 32 s on 16 vCPUs (AMD EPYC)."]}}